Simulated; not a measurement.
{"formula": "HfMo4", "space_group": "C2/m", "property": "plasma frequency and Fermi velocity", "method": {"name": "r²SCAN", "program": "The DFT code and BoltzTraP2 26.3.1", "known_error": "In our tests on 28 metals, its plasma frequencies missed the measured ones by 13% in the median and were mostly too high, most of all in the magnets Fe and FeSn, at 1.7 and 2.6 times the measured."}, "notes": ["BoltzTraP2 interpolated the bands from 5287 irreducible k-points. The sums over the Fermi surface are at 300 K, without spin–orbit coupling. The plasma frequency is Drude's, unscreened. All electrons are taken to have one mean free path λ, which isn't calculated. Correlations that make electrons heavier are left out."], "structure": {"cell": {"a": 13.088, "b": 4.462, "c": 2.861, "beta": 97.99}, "sites": [["Hf", "2a", 0, 0, 0], ["Mo", "4i", 0.2019, 0, 0.7894], ["Mo", "4i", 0.3942, 0, 0.5809]], "relaxed_in": "r²SCAN", "starting_structure": "a calculated one from the Alexandria database"}, "values": {"plasma_frequency_eV": 6.3, "rms_fermi_velocity_1e5_m_per_s": 6.92, "resistivity_times_mean_free_path_1e-16_ohm_m2": 9.15, "lowest_plasma_frequency_eV": 5.57, "highest_plasma_frequency_eV": 7.26, "resistivity_times_mean_free_path_along_best_axis_1e-16_ohm_m2": 7.03, "resistivity_times_mean_free_path_along_worst_axis_1e-16_ohm_m2": 11.4}, "ground_state": {"method": "r²SCAN", "program": "dft", "energy_above_hull_meV_per_atom": 95, "magnetic_order": "none"}, "notes_on_the_results": {"notes": ["The plasma frequency is 7.26 eV at 13° from c, 5.96 at 13° from the normal to the bc plane and 5.57 along b, with a root mean square of 6.30. On their own k-mesh, these sums have 0.53 states per eV and atom at the Fermi level.", "The resistivity times λ is 7.03 × 10⁻¹⁶ Ω m² at 5° from c, 10.2 at 5° from the normal to the bc plane and 11.4 along b, with a harmonic mean of 9.15."]}, "run_times": {"this_property": ["r²SCAN single point with band energies, 4 runs (5 atoms, 504 k-points): from 19 s to 23 s (both of those: bands at 320 k-points) on 4 vCPUs (Intel Xeon), summing to 85 s.", "r²SCAN single point with band energies, 5 runs (5 atoms, 504 k-points): from 11 s (bands at 1,762 k-points) to 31 s (bands at 1,859 k-points) on 16 vCPUs, summing to 87 s.", "BoltzTraP2, band interpolation and Boltzmann transport, 3 runs (5 atoms, 6 bands): from 10 s (257 irreducible k-points) to 22 s (1,859 irreducible k-points) on 4 vCPUs (AMD EPYC), summing to 45 s.", "BoltzTraP2, band interpolation and Boltzmann transport (5 atoms, 6 bands, 5,287 irreducible k-points): 88 s on 32 vCPUs (AMD EPYC).", "Together these used 79 vCPU-minutes."]}}